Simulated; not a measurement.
{"formula": "RhPdGaAl", "space_group": "P4mm", "property": "relaxed structure and formation energy", "method": {"name": "r²SCAN", "program": "dft", "known_error": "On alloys and other crystals with few anions or none in our tests, it missed measured formation enthalpies by 0.05 eV per atom and volumes by 1.5% on average. Its competing phases and elements may have used any of our builds. Put on one zero, their energies agreed within 0.13 meV per atom in nine of ten, but about one magnetic run in fifty ended in another state."}, "notes": ["A learned potential took the relaxation's first steps, and DFT finished it. No distortion of lower symmetry was looked for, except any that an order of spins or orbitals brings, so the crystal may be unstable against one.", "The hull is built from a list of measured and predicted phases of these elements, in the same method. Most of those were relaxed by a learned potential and then loosely by DFT, which in a few left the potential's cell as it was.", "In our tests the cohesive energies of 22 transition metals missed by 0.4 eV per atom on average, and a compound carries its elements' errors in proportion.", "The states at the Fermi level are averaged over about 0.1 eV.", "Our list of phases has no other structure of this formula, so none was compared."], "structure": {"cell": {"a": 2.917, "c": 6.527}, "sites": [["Rh", "1a", 0, 0, 0], ["Pd", "1a", 0, 0, 0.4894], ["Ga", "1b", 0.5, 0.5, 0.7545], ["Al", "1b", 0.5, 0.5, 0.2354]], "relaxed_in": "r²SCAN", "before_relaxation": {"source": "a calculated one from the Alexandria database", "space_group": "P4mm", "cell": {"a": 2.924, "c": 6.691}, "sites": [["Rh", "1a", 0, 0, 0], ["Pd", "1a", 0, 0, 0.4828], ["Ga", "1b", 0.5, 0.5, 0.7515], ["Al", "1b", 0.5, 0.5, 0.2321]]}}, "values": {"formation_energy_eV_per_atom": -0.816, "energy_above_hull_meV_per_atom": 95, "cohesive_energy_eV_per_atom": 4.81, "band_gap_eV": 0.0, "states_at_fermi_level_per_eV_per_atom": 0.32, "unenhanced_sommerfeld_coefficient_mJ_per_K2_per_mol_of_atoms": 0.76, "density_g_per_cm3": 9.15, "volume_Å3_per_atom": 13.88, "magnetic_order": "none", "dimensions_of_bonding": 3, "is_polar": true, "nearest_neighbours_Å": {"Rh–Al": 2.57, "Rh–Ga": 2.61, "Pd–Al": 2.65}, "neighbours": {"Rh": "4 Al at 2.57 Å, 4 Ga at 2.61 Å and 4 Rh at 2.92 Å", "Pd": "4 Al at 2.65 Å, 4 Ga at 2.69 Å and 4 Pd at 2.92 Å", "Ga": "4 Rh at 2.61 Å, 4 Pd at 2.69 Å and 4 Ga at 2.92 Å", "Al": "4 Rh at 2.57 Å, 4 Pd at 2.65 Å and 4 Al at 2.92 Å"}, "shortest_distances_of_other_pairs_Å": {"Ga–Al": 3.14, "Rh–Pd": 3.19}, "lowest_mixture_of_other_formulas": [{"formula": "RhAl", "space_group": "Pm-3m", "share_of_atoms": 0.5, "formation_energy_eV_per_atom": -1.167, "structure_is_from": "the Materials Project"}, {"formula": "PdGa", "space_group": "P2_13", "share_of_atoms": 0.5, "formation_energy_eV_per_atom": -0.656, "structure_is_from": "the Materials Project"}], "energy_above_that_mixture_meV_per_atom": 95}, "notes_on_the_results": {"notes": ["The formation energy is relative to fcc Rh, fcc Pd (ferromagnetic in r²SCAN, unlike the real metal; the moments lower that metal by about 10 meV per Pd atom), α-Ga and fcc Al.", "No lower state came from starting with parallel or opposed spins."]}, "run_times": {"relaxation_and_ground_state": ["The learned potential PET-MAD, first guess at the structure, which DFT may not use (4 atoms): 8 s on 4 vCPUs (AMD EPYC).", "r²SCAN single point, 9 runs: from 6 s (4 atoms, 576 k-points, light settings) to 19 s (8 atoms, 288 k-points, spin-polarised, light settings) on 4 vCPUs, summing to 1.7 min.", "r²SCAN relaxation (4 atoms, 648 k-points, 8 steps): 17 s on 4 vCPUs (AMD EPYC).", "r²SCAN relaxation (4 atoms, 3,584 k-points, 6 steps): 18 s on 16 vCPUs (AMD EPYC).", "r²SCAN single point with band energies (4 atoms, 768 k-points, bands at 325 k-points): 13 s on 4 vCPUs (Intel Xeon).", "Together these used 14 vCPU-minutes."]}}